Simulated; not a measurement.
{"formula": "Ho2Au2Sn", "space_group": "P4_2/mnm", "property": "surface energy and work function", "of": {"face": "(0 0 1)", "terminations": ["Au, with Sn at 0.18 Å beneath it as cut", "2 Ho, with Au at 1.68 Å beneath it as cut"]}, "method": {"name": "r²SCAN on a slab", "program": "our DFT code", "known_error": "In our r²SCAN tests, work functions were 0.2 eV too low on average and up to 0.7 (37 faces of 16 crystals), and five elements' mean surface energies within 21% of measurement; compounds' are untested."}, "notes": ["The surface stress is rough: in our test on one face of a metal, it went from 0.8 to 1.9 N/m with the mesh and the thickness.", "The cut breaks 19.6 Ho–Au (2.90 to 3.05 Å), 13.1 Ho–Sn (3.42 to 3.48 Å), 6.5 Ho–Ho (3.74 Å) and 3.3 Au–Au (3.37 Å) bonds per nm², for the two new faces together.", "The slab's two sides differ, so its energy and stress are their means, and any pair of numbers is in the order of the terminations.", "The slab is bare and stoichiometric. A learned potential (PET-OMat) chose its cut and starting positions, from which r²SCAN relaxed it, with its middle held. A reconstruction may have been missed, and no other thickness was tried.", "The values leave out spin–orbit coupling.", "The remaining notes are on the crystal's structure and ground state.", "Ho is calculated as trivalent, with its 4f electrons held in the core, so their moment and levels are left out. Its PAW file is pslibrary's, regenerated with an added f projector that was set by agreement with VASP.", "The ground state's values with spin–orbit coupling are our DFT code's without it, plus the changes that VASP finds in r²SCAN, since our DFT code can't add it with our PAW files that hold 4f electrons in the core."], "caution": "The crystal's structure or ground state is in some doubt; see the notes after the results.", "structure": {"cell": {"a": 7.822, "c": 7.454}, "sites": [["Ho", "4f", 0.1591, 0.1591, 0], ["Ho", "4g", 0.3185, 0.6815, 0], ["Au", "8j", 0.3722, 0.3722, 0.2258], ["Sn", "4d", 0, 0.5, 0.25]], "relaxed_in": "r²SCAN", "starting_structure": "a calculated one from the Materials Project", "slab": {"atoms": 40, "thickness_A": 14.9, "surface_cell": {"a": 7.82, "b": 7.82, "gamma": 90.0}}}, "values": {"mean_surface_energy_J_per_m2": 1.38, "work_function_eV": [4.39, 3.13], "mean_tensile_surface_stress_averaged_over_directions_N_per_m": 0.6, "outer_atoms_move_out_from_slab_middle_A": [{"Au": -0.19}, {"Ho": -0.11}]}, "ground_state": {"method": "r²SCAN", "program": "our DFT code", "energy_above_hull_meV_per_atom": 39, "magnetic_order_without_4f_moments": "none"}, "notes_on_the_results": {"notes": ["Another cut of this face gives 1.35 J/m², as the mean of its two sides.", "Another cut of this face gives 1.33 J/m².", "The remaining notes are on the crystal's structure and ground state.", "Learned potentials relaxed some other structures of this formula and put them higher, and DFT didn't calculate them, so one may still be lower."]}, "run_times": {"this_property": ["The learned potential PET-OMat, first guess at the structure, which DFT may not use (20 atoms): 15 s on 4 vCPUs (AMD EPYC).", "The learned potential PET-OMat, screening and relaxations of candidate slabs, 3 runs (at most 112 atoms): from 99 s (1 face) to 5.6 min (14 faces) on 16 vCPUs (AMD EPYC), summing to 8.9 min.", "Our DFT code, r²SCAN relaxation in a fixed cell, 7 runs (cell with vacuum): from 56 s (40 atoms, 25 k-points, 6 steps) to 10 min (80 atoms, 15 k-points, 5 steps) on 16 vCPUs, summing to 32 min.", "Our DFT code, r²SCAN single point, 12 runs: from 38 s (20 atoms, 441 k-points) to 6.5 min (80 atoms, 28 k-points, cell with vacuum) on 16 vCPUs, summing to 29 min.", "Together these used 19 vCPU-hours.", "These runs were for 7 cuts of its faces together."]}}